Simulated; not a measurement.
{"formula": "BaWTeO5F2", "space_group": "P2_1/c", "property": "point defect", "of": {"defect": "interstitial H"}, "method": {"name": "r²SCAN supercell at one k-point, searched from several starting structures in PBEsol, corrected for its size, and set against HSE06's band edges", "program": "VASP 6.6.1, with our DFT code for the band edges and the permittivity, and pydefect 0.10.1 for the correction"}, "notes": ["Charges from +1 to −1 were calculated, in a supercell of 80 atoms whose images lie 11.0 Å apart. There, at one mean-value k-point, away from Γ, VASP relaxed 13 defect structures with PBEsol, and then, with r²SCAN, the best at each charge that the defect held. A relaxation stops, often at its first step in the second functional, once it is predicted to gain under 4 meV more in the first or 8 meV in the second, and that gain is counted. One that runs out of steps may have up to 50 meV left. The size correction (after Kumagai and Oba) uses a static permittivity of 8 to 27 by axis.", "The remaining notes are on the crystal's structure and ground state.", "In a wide-gap oxide of Ti, V, Nb, Ta, Mo or W, the gap in r²SCAN is typically 0 to 15% below the measured edge of absorption, by our tests."], "caution": "Some of these results are doubtful; see the notes after them.", "values": {"host_band_gap_eV": 4.53, "stable_charges": [1, 0, -1], "transition_levels": [{"charges": "+1/0", "above_valence_band_eV": 3.57, "below_conduction_band_eV": 0.96}, {"charges": "0/-1", "above_valence_band_eV": 3.82, "below_conduction_band_eV": 0.71}], "formation_energy_with_fermi_level_at_valence_band_top_eV": {"+1": -1.96, "0": 1.61, "-1": 5.44}, "formation_energy_with_fermi_level_in_mid_gap_eV": 0.31, "growth_for_these_energies": {"favours_the_defect": "most", "chemical_potentials_from_elements_at_0_K_eV": {"H": -0.74}, "in_equilibrium_with": ["elemental Te", "solid WO₃ from the Materials Project", "solid Ba₂WO₃F₄ from the Materials Project", "solid H₂O from the Materials Project"]}, "unpaired_electrons": {"+1": 0, "0": 1, "-1": 0}, "capture_of_a_carrier": {"charge_before": 0, "captures": "hole", "zero_phonon_line_eV": 3.57, "relaxation_energy_eV": 1.14, "mean_phonon_energy_meV": 78, "huang_rhys_factor": null, "classical_barrier_to_nonradiative_capture_eV": 1.3, "emission_peak_if_radiative_eV": 2.43, "emission_width_at_300_K_eV": 0.74}}, "structure": {"cell": {"a": 5.488, "b": 9.968, "c": 12.33, "beta": 115.14}, "sites": [["Ba", "4e", 0.0793, 0.044, 0.3378], ["W", "4e", 0.3875, 0.2349, 0.641], ["Te", "4e", 0.4287, 0.6114, 0.5714], ["O", "4e", 0.2657, 0.736, 0.7684], ["O", "4e", 0.2885, 0.0984, 0.15], ["O", "4e", 0.2925, 0.1617, 0.7588], ["O", "4e", 0.2897, 0.5147, 0.408], ["O", "4e", 0.4083, 0.2495, 0.9852], ["F", "4e", 0.0002, 0.6715, 0.9718], ["F", "4e", 0.4163, 0.0309, 0.5999]], "relaxed_in": "r²SCAN", "starting_structure": "a measured one from the Crystallography Open Database"}, "ground_state": {"method": "r²SCAN", "program": "our DFT code", "energy_above_hull_meV_per_atom": 0, "magnetic_order": "none"}, "notes_on_the_results": {"notes": ["Aligned by the mean electrostatic potential, HSE06's valence-band top lies 0.53 eV below r²SCAN's, and its conduction-band bottom 0.42 eV above r²SCAN's, whose gap is 3.58 eV with the supercell's settings. These values leave out spin–orbit coupling, which narrows the ground state's gap by 0.05 eV. Unless it is said below, a deep level stays put while those edges move, so its depth changes by that edge's shift.", "At a charge of +1, it has 1 O at 1.03 Å. At a charge of 0, with one unpaired electron and 78% of the atoms' spin on one W, it has 1 O at 1.00 Å. At a charge of −1, it has 1 Te at 1.69 Å.", "From H₂ gas at 1000 K and 1 bar, whatever else that would form, H⁺ costs −1.99 eV with the Fermi level at the valence-band top.", "At a charge of 0 the defect can capture a hole from the valence-band top, which frees 3.57 eV. The atoms then move, by 4.2 amu^½ Å in mass-weighted distance, and give 1.14 eV to phonons, so the emission peaks at 2.43 eV. Of that relaxation, 0.34 eV is the correction for the cell's size, mostly for the ions' polarisation beyond it. The motion and its forces are only those within the cell. By the forces that set off that motion, the phonons' mean energy is 78 meV, and so the Huang–Rhys factor is 15. That makes the band 0.70 eV wide at half its height in the cold, and 0.74 eV at 300 K. The two states' parabolas cross 1.3 eV up, which is the classical barrier to capture without light. Any error in HSE06's gap passes into these energies. Stiff modes rule the phonons' mean energy, and far softer ones the atoms' motion, so that Huang–Rhys factor can't be trusted. The hole is taken from its band's edge, though by this method it first traps itself in this crystal, by 0.85 eV, which would lower the zero-phonon line by as much. In our tests in GaN, this method's emission peaks were 0.15 to 0.9 eV too low.", "F₂, H₂ and O₂ are taken as no richer than at 1000 K and 1 bar, and all else is at 0 K. Steam and hydrogen's other gaseous compounds are counted only as solids at 0 K, so in a crystal that hydrogen reduces easily the true formation energy is higher. With the Fermi level less than 1.96 eV above the valence-band top its energy is below zero, so it would form until it had pushed the Fermi level back.", "By this method, the last electron at a charge of −1 is bound hardly more deeply, if at all, than one that traps itself in the perfect crystal, which gains 0.92 eV with its self-interaction avoided. So it may belong or pass to the host, and that charge may not be stable. Only its likeliest places were calculated, so a lower one may have been missed. Only the nearest neighbours are listed, so longer bonds may be left out. In such a compound of W, HSE06's gap may be too wide as well as too narrow, and the levels' depths err with it. The edges' error also passes into the formation energies of charged states, and of those with a shallow or localised carrier."], "on_the_method": {"known_error": "This sort of defect wasn't checked systematically, but donors' levels deeper than 0.1 eV were 0.4 eV from measured ones on average, and anion vacancies' 0.6 eV; formation energies were 0.5 eV off for Schottky and Frenkel pairs, nearly all in halides, and a like calculation of neutral oxygen vacancies was 0.8 eV off."}}, "run_times": {"this_property": ["Our DFT code, r²SCAN single point (40 atoms, 16 k-points): 24 s on 4 vCPUs (AMD EPYC).", "Our DFT code, HSE06 single point with band energies (40 atoms, 8 k-points, bands at 1 k-point): 5.1 min on 16 vCPUs (AMD EPYC).", "Our DFT code, r²SCAN single point with band energies (40 atoms, 45 k-points, bands at 4 k-points): 18 s on 16 vCPUs (AMD EPYC).", "Our DFT code, r²SCAN DFPT Γ-point phonons, permittivity and Born charges with their ground state (40 atoms, 16 k-points, further k-points of its own for the field's response): 2.2 min on 16 vCPUs (AMD EPYC).", "pydefect, finite-size charge corrections, 15 runs: 2 to 4 s each on 4 vCPUs (AMD EPYC), summing to 43 s.", "Its runs, timed or not, include those on the perfect crystal, and any on an element, but not those behind its hull of competing phases."]}}